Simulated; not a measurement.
{"formula": "Ni3Rh4Ge", "space_group": "I4/mmm", "property": "band gap", "method": {"name": "HSE06, without phonons or spin–orbit coupling", "program": "dft", "known_error": "In our tests HSE06 closed several narrow gaps, of up to 0.3 eV, and an optical one of 0.75 eV. A zero can also be false where the real crystal has a lower symmetry."}, "notes": ["The remaining notes are on the crystal's structure and ground state.", "r²SCAN can give a metal moments that are too large, or that the real one lacks, and can choose the wrong order."], "caution": "The crystal's structure or ground state is in some doubt; see the notes after the results.", "structure": {"cell": {"a": 4.161, "c": 11.8}, "sites": [["Ni", "2a", 0, 0, 0], ["Ni", "4e", 0, 0, 0.2479], ["Rh", "8g", 0, 0.5, 0.1231], ["Ge", "2b", 0, 0, 0.5]], "relaxed_in": "r²SCAN", "starting_structure": "a calculated one from the Alexandria database"}, "values": {"band_gap_eV": 0.0}, "ground_state": {"method": "r²SCAN", "program": "dft", "energy_above_hull_meV_per_atom": 50, "band_gap_eV": 0.0, "magnetic_order": "ferromagnetic"}, "notes_on_the_results": {"notes": ["Neither spin has a gap at the Fermi level in HSE06.", "HSE06's result is from a start with a U on the d or f orbitals (but none in the result), which ends 33 meV per atom below the usual start, with no atom moved.", "The remaining notes are on the crystal's structure and ground state.", "The crystal's relaxation moved far from the starting structure."]}, "run_times": {"this_property": ["HSE06 single point with band energies, 2 runs (8 atoms, 147 k-points, bands at 11 k-points, spin-polarised): 3.8 to 4.7 min each on 16 vCPUs (AMD EPYC).", "HSE06 single point (8 atoms, 147 k-points, spin-polarised): 47 s on 16 vCPUs (AMD EPYC).", "Together these used 2.5 vCPU-hours."]}}